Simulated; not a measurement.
{"formula": "TlAcMnSe3", "space_group": "P2_1/m", "property": "electric field gradients and quadrupole couplings", "method": {"name": "r²SCAN+rVV10", "program": "dft", "known_error": "In our tests on 74 crystals, none a known magnet or with a U, 83 quadrupole couplings lay typically 10% from the measured ones, but small ones can be far off, and in four salts with nearly degenerate d orbitals Fe's Mössbauer splittings were mostly 1.6 to 3 times too large."}, "notes": ["The gradients are for atoms at rest. Vzz is the tensor's principal value of largest size. A coupling is the size of eQVzz/h, for the isotope's tabulated quadrupole moment Q (Stone, IAEA, INDC(NDS)-0833, 2021). A site's number counts its element's sites in the structure's order.", "Spin–orbit coupling is left out, which can move the gradients at and beside Tl. In our tests it moved some heavy elements' by next to nothing, and Bi's in Bi₂Se₃ by over half.", "We haven't compared a gradient at Tl and Ac with measurement, so the known error doesn't cover it.", "The gradients are those of the magnetic state, whose order, uneven filling of the orbitals or slight distortion can give a site a gradient or an asymmetry that the structure's symmetry forbids. Where it makes a site's atoms differ, the largest is given. An NQR line leaves out the hyperfine field of that order, which would split it.", "The remaining notes are on the crystal's structure and ground state.", "Without a U, the gap in r²SCAN+rVV10 of a compound with moments on an open d shell can be several times too narrow.", "r²SCAN+rVV10 can choose the wrong magnetic order, or give one to a crystal that really has none."], "caution": "Some of these results are doubtful; see the notes after them.", "structure": {"cell": {"a": 9.241, "b": 4.423, "c": 9.525, "beta": 98.67}, "sites": [["Tl", "2e", 0.1712, 0.25, 0.2024], ["Mn", "2e", 0.0774, 0.25, 0.593], ["Ac", "2e", 0.6557, 0.25, 0.1633], ["Se", "2e", 0.1141, 0.25, 0.8584], ["Se", "2e", 0.5761, 0.25, 0.8377], ["Se", "2e", 0.813, 0.25, 0.4872]], "relaxed_in": "r²SCAN+rVV10", "starting_structure": "a calculated one from the Alexandria database"}, "values": {"sites": {"Tl": {"Vzz_1e21_V_per_m2": 4.82, "asymmetry": 0.6}, "Mn": {"Vzz_1e21_V_per_m2": 2.64, "asymmetry": 0.91, "Vzz_axis": "at 51° to its shortest bond (to Se)", "isotope": "55Mn", "quadrupole_coupling_size_MHz": 21.0, "highest_NQR_line_MHz": 5.64}, "Ac": {"Vzz_1e21_V_per_m2": 16.7, "asymmetry": 0.14}, "Se1": {"Vzz_1e21_V_per_m2": 8.55, "asymmetry": 0.46}, "Se2": {"Vzz_1e21_V_per_m2": 2.45, "asymmetry": 0.78}, "Se3": {"Vzz_1e21_V_per_m2": -7.85, "asymmetry": 0.85}}}, "ground_state": {"method": "r²SCAN+rVV10", "program": "dft", "energy_above_hull_meV_per_atom": 75, "magnetic_order": "antiferromagnetic"}, "notes_on_the_results": {"notes": ["By Löwdin's projections, Mn's d orbitals hold 5.41 electrons, and dxy + dx²−y² − (dxz + dyz)/2 − dz² is +0.04, with z along the axis of Vzz. These counts move charge from anions to cations, so they compare only between sites with like neighbours, and to about 0.03 electron. A positive imbalance makes Vzz more positive, but uneven p orbitals, which aren't counted, often outweigh it.", "Where the asymmetry is near 1, Vzz's sign and axis say little."]}, "run_times": {"this_property": ["r²SCAN+rVV10 single point with electric field gradients (12 atoms, 100 k-points, spin-polarised): 70 s on 16 vCPUs (Intel Xeon).", "r²SCAN+rVV10 single point (12 atoms, 100 k-points, spin-polarised): 93 s on 16 vCPUs (Intel Xeon).", "Together these used 43 vCPU-minutes."]}}